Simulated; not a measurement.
{"formula": "AuGa8", "space_group": "I4/mmm", "property": "relaxed structure and formation energy", "method": {"name": "r²SCAN", "program": "dft", "known_error": "On alloys and other crystals with few anions or none in our tests, it missed measured formation enthalpies by 0.05 eV per atom and volumes by 1.5% on average. Its competing phases and elements may have used any of our builds. Put on one zero, their energies agreed within 0.13 meV per atom in nine of ten, but about one magnetic run in fifty ended in another state."}, "notes": ["A learned potential took the relaxation's first steps, and DFT finished it. No distortion of lower symmetry was looked for, except any that an order of spins or orbitals brings, so the crystal may be unstable against one.", "The values with spin–orbit coupling rest on a further run, with no atom moved. All the others leave it out.", "The hull is built from a list of measured and predicted phases of these elements, in the same method. Most of those were relaxed by a learned potential and then loosely by DFT, which in a few left the potential's cell as it was.", "In our tests the cohesive energies of 22 transition metals missed by 0.4 eV per atom on average, and a compound carries its elements' errors in proportion.", "The states at the Fermi level are averaged over about 0.1 eV.", "A label such as Ga1 counts that element's sites, in the structure's order.", "The formation energy is relative to fcc Au and α-Ga.", "Our list of phases has no other structure of this formula, so none was compared."], "structure": {"cell": {"a": 8.646, "c": 4.246}, "sites": [["Au", "2a", 0, 0, 0], ["Ga", "8h", 0.3364, 0.3364, 0], ["Ga", "8i", 0.3311, 0, 0]], "relaxed_in": "r²SCAN", "before_relaxation": {"source": "a guess, made by putting other elements into a known structure and scaling its cell", "space_group": "I4/mmm", "cell": {"a": 9.018, "c": 4.076}, "sites": [["Au", "2a", 0, 0, 0], ["Ga", "8h", 0.34, 0.34, 0], ["Ga", "8i", 0.3274, 0, 0]]}}, "values": {"formation_energy_eV_per_atom": 0.096, "energy_above_hull_meV_per_atom": 171, "cohesive_energy_eV_per_atom": 2.81, "band_gap_eV": 0.0, "states_at_fermi_level_per_eV_per_atom": 0.36, "unenhanced_sommerfeld_coefficient_mJ_per_K2_per_mol_of_atoms": 0.85, "density_g_per_cm3": 7.9, "volume_Å3_per_atom": 17.63, "magnetic_order": "none", "formation_energy_with_spin_orbit_eV_per_atom": 0.095, "band_gap_with_spin_orbit_eV": 0.0, "states_at_fermi_level_with_spin_orbit_per_eV_per_atom": 0.36, "dimensions_of_bonding": 3, "is_polar": false, "nearest_neighbours_Å": {"Ga–Ga": 2.83, "Au–Ga": 2.86}, "neighbours": {"Au": "12 Ga (4 at 2.86 and 8 at 2.92 Å) [cuboctahedron]", "Ga1": "10 Ga at 2.83 to 2.99 Å and 2 Au at 2.92 Å [cuboctahedron]", "Ga2": "1 Au at 2.86 Å and 11 Ga at 2.91 to 2.96 Å [cuboctahedron]"}, "lowest_mixture_of_other_formulas": [{"formula": "Ga", "share_of_atoms": 0.667}, {"formula": "AuGa2", "space_group": "Fm-3m", "share_of_atoms": 0.333, "formation_energy_eV_per_atom": -0.225, "structure_is_from": "the Materials Project"}], "energy_above_that_mixture_meV_per_atom": 171}, "notes_on_the_results": {"notes": ["No moments survive from a start with parallel spins."]}, "run_times": {"relaxation_and_ground_state": ["The learned potential PET-MAD, first guess at the structure, which DFT may not use (9 atoms): 16 s on 4 vCPUs (AMD EPYC).", "r²SCAN single point, 3 runs (9 atoms): from 6 s (192 k-points, light settings) to 8 s (192 k-points, spin-polarised, light settings) on 4 vCPUs (AMD EPYC), summing to 22 s.", "r²SCAN relaxation, 2 runs (9 atoms): 12 s (320 k-points, 11 steps) and 13 s (648 k-points, 7 steps) on 16 vCPUs (AMD EPYC).", "r²SCAN single point with band energies (9 atoms, 320 k-points, bands at 145 k-points): 9 s on 16 vCPUs (AMD EPYC).", "r²SCAN single point with density of states (9 atoms, 192 k-points, 1,536-point k-mesh for the density of states): 20 s on 4 vCPUs (AMD EPYC).", "r²SCAN+SOC single point with density of states (9 atoms, 192 k-points, 1,536-point k-mesh for the density of states): 20 s on 16 vCPUs (AMD EPYC).", "Together these used 18 vCPU-minutes."]}}